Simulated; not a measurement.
{"formula": "In5Sn7", "space_group": "Pmm2", "property": "orbital make-up of the electronic states", "method": {"name": "r²SCAN, with Löwdin's projections of the states", "program": "our DFT code", "known_error": "In our tests on 61 crystals, our DFT code and VASP agreed within 0.05 eV on a centre and 1 point on a share nine times in ten, but another choice of orbitals often changes a share by 10 to 60% of itself, and typically moves a centre by 0.1 eV, or by 0.3 for an early metal's d and 0.7 for a metal's p."}, "notes": ["Our DFT code projects the states on free atoms' orbitals, made orthogonal by Löwdin's method, and our own script averages over energy, so counts and shares are approximate.", "A shell's centre is the mean energy of the middle 80% of its filled states, over all its element's atoms, and its marks are the means around their 10% and 90% points. Its count includes its share of the bonds, so a formally empty shell has one too.", "Energies are from the Fermi level, and states are counted down to −17 eV. A shell may have gaps between its marks, so its centre is a mean and needn't be a level. Weight in a distant band can pull a mark far out, and the centre too.", "Densities of states are of both spins, and are converged to about 5%, except beside narrow peaks and in dips. Those at the Fermi level are averaged over about 0.1 eV, so beside a steep edge they take in its tail.", "The rest of the states lies in shells that aren't named, such as most elements' outer s, or in no orbital, as between the atoms.", "These states are calculated without spin–orbit coupling, which would split In 5p and Sn 5p.", "The remaining notes are on the crystal's structure and ground state.", "r²SCAN puts grey tin, the reference for Sn, about 0.1 eV per atom too far below white tin, the metal (against the real difference in Mehl et al., arXiv:2010.07168). So a metal's formation energy can be about 0.1 eV too high for each Sn atom, as our fit to measured intermetallics also finds, with a wide scatter. That changes its energy above the hull only where elemental Sn is a competing phase."], "caution": "The crystal's structure or ground state is in some doubt; see the notes after the results.", "values": {"filled_shells": {"In 5s": {"electrons_per_atom": 1.4, "centre_eV": -4.43, "lower_mark_eV": -8.3, "upper_mark_eV": -1.0}, "In 5p": {"electrons_per_atom": 1.7, "centre_eV": -3.89, "lower_mark_eV": -8.8, "upper_mark_eV": -0.6}, "Sn 5s": {"electrons_per_atom": 1.6, "centre_eV": -6.48, "lower_mark_eV": -9.9, "upper_mark_eV": -1.9}, "Sn 5p": {"electrons_per_atom": 2.3, "centre_eV": -3.23, "lower_mark_eV": -8.2, "upper_mark_eV": -0.5}}, "states_at_the_fermi_level_per_eV_per_atom": 0.49, "mean_states_per_eV_per_atom_in_ranges_from_the_fermi_level": {"−1.5 to 0 eV": 0.48, "−0.3 to 0 eV": 0.48, "0 to 0.3 eV": 0.47, "0 to 1.5 eV": 0.52}, "shares_at_the_fermi_level_percent": {"Sn 5p": 51, "In 5p": 25, "In 5s": 11, "Sn 5s": 10, "the rest": 3}, "states_at_the_fermi_level_per_eV_per_atom_of_its_element": {"In 5s": 0.12, "In 5p": 0.3, "Sn 5s": 0.084, "Sn 5p": 0.43}}, "structure": {"cell": {"a": 3.549, "b": 10.749, "c": 8.473}, "sites": [["In", "1a", 0, 0, 0], ["In", "2g", 0, 0.3398, 0.4932], ["In", "2h", 0.5, 0.1626, 0.7377], ["Sn", "1a", 0, 0, 0.4823], ["Sn", "1d", 0.5, 0.5, 0.2303], ["Sn", "1d", 0.5, 0.5, 0.7487], ["Sn", "2g", 0, 0.3298, 0.9888], ["Sn", "2h", 0.5, 0.1723, 0.2464]], "relaxed_in": "r²SCAN", "starting_structure": "a calculated one from the Alexandria database"}, "ground_state": {"method": "r²SCAN", "program": "our DFT code", "energy_above_hull_meV_per_atom": 139, "magnetic_order": "none"}, "notes_on_the_results": {"notes": ["Within 1.5 eV of the Fermi level the density of states, per eV and atom and averaged over about 0.1 eV, is highest (0.60) at +1.35 eV. Within 1.5 eV of the Fermi level it is lowest (0.44) at −1.45 eV.", "The remaining notes are on the crystal's structure and ground state.", "The crystal's relaxation moved far from the starting structure."]}, "run_times": {"this_property": ["Our DFT code, r²SCAN single point with density of states (12 atoms, 200 k-points, 912-point k-mesh for the density of states): 76 s on 16 vCPUs (AMD EPYC)."]}}